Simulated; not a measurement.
{"formula": "In8GaBi6", "space_group": "R-3", "property": "electric field gradients and quadrupole couplings", "method": {"name": "r²SCAN+rVV10", "program": "dft", "known_error": "In our tests on 74 crystals, 83 quadrupole couplings of various elements lay typically 10% from the measured ones, and within 25% four times in five, though small ones can be far off."}, "notes": ["The gradients are for atoms at rest. Vzz is the tensor's principal value of largest size. A coupling is the size of eQVzz/h, for the isotope's tabulated quadrupole moment Q (Stone, IAEA, INDC(NDS)-0833, 2021, and for Bi arXiv:2503.19488). A site's number counts its element's sites in the structure's order. The gradients are calculated with harder PAW data than usual, which can change the gradients at elements other than Bi by about a tenth.", "Spin–orbit coupling is left out, which can move the gradients at and beside In and Bi. In our tests it moved some heavy elements' by next to nothing, and Bi's in Bi₂Se₃ by over half."], "caution": "Some of these results are doubtful; see the notes after them.", "structure": {"cell": {"a": 8.544, "c": 22.305}, "sites": [["In", "6c", 0, 0, 0.332], ["In", "18f", 0.0044, 0.3457, 0.877], ["Ga", "3a", 0, 0, 0], ["Bi", "18f", 0.0033, 0.3225, 0.0692]], "relaxed_in": "r²SCAN+rVV10", "starting_structure": "a calculated one from the Alexandria database"}, "values": {"sites": {"In1": {"Vzz_1e21_V_per_m2": 3.27, "asymmetry": 0.0, "isotope": "115In", "quadrupole_coupling_size_MHz": 61.1, "highest_NQR_line_MHz": 10.2}, "In2": {"Vzz_1e21_V_per_m2": 1.68, "asymmetry": 0.59, "isotope": "115In", "quadrupole_coupling_size_MHz": 31.3, "highest_NQR_line_MHz": 5.07}, "Ga": {"Vzz_1e21_V_per_m2": 1.0, "asymmetry": 0.0, "isotope": "69Ga", "quadrupole_coupling_size_MHz": 4.12, "highest_NQR_line_MHz": 2.06}, "Bi": {"Vzz_1e21_V_per_m2": 8.21, "asymmetry": 0.79, "Vzz_axis": "at 78° to its shortest bond (to In)", "isotope": "209Bi", "quadrupole_coupling_size_MHz": 83.8, "highest_NQR_line_MHz": 13.2}}}, "ground_state": {"method": "r²SCAN+rVV10", "program": "dft", "energy_above_hull_meV_per_atom": 82, "magnetic_order": "none"}, "notes_on_the_results": {"notes": ["By Löwdin's projections, Bi's p orbital along the axis of Vzz holds 1.04 electrons, and the two across it 1.08 each on average. These counts move charge from anions to cations, so they compare only between sites with like neighbours, and to about 0.03 electron. In our tests an imbalance of under 0.2 electron followed the gradient poorly.", "At In1, In2 and Ga, a coarser mesh of k-points may change the gradient by up to a quarter, or by 0.04 × 10²¹ V/m² where it is small.", "The remaining notes are on the crystal's structure and ground state.", "Spin–orbit coupling takes the ground state's density of states at the Fermi level from 0.33 to 0.41 per eV per atom."]}, "run_times": {"this_property": ["r²SCAN+rVV10 single point with electric field gradients, 2 runs (15 atoms, 800 eV cutoff): 99 s (6×6×6 k-mesh) and 3.3 min (432 k-points) on 16 vCPUs (Intel Xeon).", "r²SCAN+rVV10 single point (15 atoms, 6×6×6 k-mesh): 33 s on 16 vCPUs (Intel Xeon).", "Together these used 87 vCPU-minutes."]}}